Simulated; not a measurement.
{"formula": "LaTi4Se8", "space_group": "R-3m", "property": "Bader charges", "method": {"name": "r²SCAN, with Bader's analysis of the density", "program": "our DFT code", "known_error": "In our tests on over 100 crystals, our DFT code's and VASP's mean charges of an element differed by 0.01 e in the median, and by about 0.3 e at most, in perchlorates, where our DFT code's match a calculation with all the electrons."}, "notes": ["Sites are numbered by element in the order of the structure's list, and are given only where an element's atoms differ by 0.05 e or more.", "A Bader charge is not an oxidation state: in a salt it's usually smaller, and in an alloy it also counts how the atoms share the space.", "Our own script averages the atoms' charges, and gives any maximum of the density on a bond between two like atoms of a non-metal or metalloid to those atoms.", "Electrons between the atoms, as in an electride, count as an atom's unless the density has a maximum there.", "The remaining notes are on the crystal's structure and ground state.", "Without a U, r²SCAN can turn an insulating sulfide or selenide with moments into a metal, as r²SCAN did GaV₄S₈ in our tests, though most such metals had no gap in HSE06 either.", "r²SCAN can give a metal moments that are too large, or that the real one lacks, and can choose the wrong order."], "caution": "The crystal's structure or ground state is in some doubt; see the notes after the results.", "structure": {"cell": {"a": 7.309, "c": 21.145}, "sites": [["La", "3a", 0, 0, 0], ["Ti", "3b", 0, 0, 0.5], ["Ti", "9d", 0.5, 0, 0.5], ["Se", "6c", 0, 0, 0.2365], ["Se", "18h", 0.1629, 0.8371, 0.5717]], "relaxed_in": "r²SCAN", "starting_structure": "a calculated one from the Alexandria database"}, "values": {"mean_charges_e": {"La": 1.87, "Ti": 1.65, "Se": -1.06}, "charges_of_unlike_sites_e": {"Se1": -0.98, "Se2": -1.08}, "mean_basin_volumes_Å3": {"La": 22.6, "Ti": 10.1, "Se": 32.6}}, "ground_state": {"method": "r²SCAN", "program": "our DFT code", "energy_above_hull_meV_per_atom": 29, "magnetic_order": "antiferromagnetic", "kind_of_order_is_decided_in_this_method": false}, "notes_on_the_results": {"notes": ["The remaining notes are on the crystal's structure and ground state.", "The magnetic order is undecided, since the lowest states are too close to rank with confidence."]}, "run_times": {"this_property": ["Our DFT code, r²SCAN single point with Bader charges (26 atoms, 200 k-points, spin-polarised): 72 s on 16 vCPUs (AMD EPYC)."]}}